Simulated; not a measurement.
{"material": "amorphous Zr₅₆Ba₄₄ oxide", "nominal_atomic_percent": {"Ba": 17.19, "O": 60.94, "Zr": 21.88}, "how_its_cells_were_made": "The learned potential PET-MAD-S 1.6 cooled 6 melts of about 100 atoms (starting temperature 4200 to 4500 K) at 92 to 99 K/ps, with its pressure corrected to DFT's, to 45% of their starting temperature, and then to 300 K in a few ps. VASP, in r²SCAN+rVV10 without spin, then relaxed each glass's atoms and volume at 0 K. Springs kept the hot anions from pairing. So fast a quench leaves more disorder than a real glass has, and the composition may really crystallise or unmix.", "cell": "Number 6 of 6. One cell's values scatter about the glass's.", "atoms_in_the_cell": {"Ba": 17, "O": 61, "Zr": 22}, "structure": {"method": "A learned potential's quench, last relaxed in r²SCAN+rVV10 by our DFT code.", "cubic_cell_side_angstrom": 11.974, "positions_angstrom": {"Ba": [[0.28, 10.33, 5.34], [8.84, 8.92, 3.35], [6.41, 6.62, 5.81], [5.58, 3.31, 5.68], [9.15, 9.08, 8.56], [4.32, 9.42, 3.54], [3.05, 8.54, 11.04], [8.91, 1.45, 8.25], [6.91, 0.99, 3.14], [3.68, 2.91, 1.88], [2.86, 1.86, 9.27], [3.73, 9.11, 7.11], [10.99, 2.29, 11.3], [7.15, 3.03, 11.65], [11.3, 6.51, 5.79], [0.97, 2.47, 5.62], [9.72, 6.45, 11.78]], "O": [[11.64, 11.87, 0.73], [1.82, 4.29, 9.53], [1.58, 9.73, 3.02], [9.52, 2.06, 3.83], [7.48, 3.8, 7.31], [1.03, 9.58, 0.54], [4.91, 5.23, 3.71], [11.0, 4.84, 3.88], [7.78, 10.21, 1.31], [8.19, 5.78, 4.0], [10.91, 3.19, 1.9], [3.85, 7.5, 4.99], [8.85, 10.43, 5.54], [4.22, 11.84, 10.23], [7.76, 8.11, 10.86], [5.59, 4.77, 0.9], [11.02, 0.63, 6.21], [11.38, 4.78, 10.7], [3.07, 6.02, 11.89], [0.24, 6.27, 1.05], [1.77, 7.32, 7.21], [5.17, 11.6, 7.31], [5.66, 11.32, 4.62], [7.59, 6.9, 8.11], [1.49, 6.57, 3.35], [0.56, 0.71, 3.1], [6.33, 10.49, 11.17], [8.99, 3.5, 9.88], [6.36, 8.97, 5.79], [7.69, 0.9, 5.84], [9.0, 1.17, 0.91], [6.74, 7.52, 2.1], [1.91, 9.72, 8.91], [3.24, 1.82, 6.76], [9.61, 11.0, 10.87], [1.34, 6.77, 9.77], [7.13, 3.51, 3.24], [9.97, 11.48, 3.3], [11.56, 2.38, 8.74], [11.18, 8.68, 10.24], [5.54, 9.19, 8.97], [0.83, 4.71, 7.09], [4.68, 9.69, 1.0], [8.49, 4.88, 1.44], [2.99, 0.24, 1.13], [1.36, 3.77, 0.75], [2.79, 10.94, 5.37], [4.3, 6.35, 9.07], [4.41, 3.33, 10.79], [7.24, 0.71, 10.17], [10.12, 5.44, 8.02], [11.28, 8.76, 7.23], [6.71, 5.32, 10.13], [10.56, 8.62, 1.22], [5.32, 7.41, 11.41], [7.66, 11.01, 8.1], [3.55, 5.05, 6.36], [11.28, 8.31, 3.87], [6.05, 0.8, 0.79], [1.99, 4.01, 3.65], [4.41, 1.68, 4.08]], "Zr": [[4.72, 5.22, 11.07], [2.53, 5.69, 8.06], [11.66, 4.3, 8.73], [10.64, 1.11, 2.3], [0.44, 8.1, 2.33], [3.13, 5.78, 4.49], [8.22, 4.91, 8.66], [6.27, 7.39, 9.58], [9.49, 0.36, 5.1], [0.5, 4.66, 2.46], [11.09, 9.9, 11.8], [9.21, 4.08, 3.17], [1.28, 5.29, 11.37], [4.07, 0.39, 5.61], [5.98, 11.22, 9.23], [0.6, 8.36, 8.68], [4.67, 11.56, 0.17], [6.92, 10.82, 6.16], [1.35, 11.35, 1.82], [6.53, 8.73, 0.48], [8.0, 11.66, 11.84], [6.65, 5.44, 2.48]]}}, "density": {"method": "The volume that VASP's r²SCAN+rVV10 gave after the learned potential's quench.", "known_error": "It was 4% from the measured density (root mean square) in 45 oxide glasses and dense films.", "g_per_cm3": 5.14}, "thermal_conductivity": {"method": "Calculated by the harmonic theory of Allen and Feldman, in r²SCAN+rVV10 without spin, by our plane-wave PAW DFT code. That relaxed the cell's atoms again at its volume, to 0.003 eV/Å, and found its force constants by perturbation theory, at 500 eV and Γ. They were interpolated to 4×4×4 wavevectors, with the long-ranged forces of the Born charges. A mode's diffusivity sums its couplings to the others by the heat flux, and we gave that sum's delta function a Gaussian's standard deviation of 0.9 meV, which is four spacings of the lower half of the modes. The modes have Bose–Einstein statistics, and the structure is frozen at every temperature. Anharmonicity, the long free paths of sound waves, any electrons' heat and a film's interfaces are left out.", "known_error": "It usually reads low, and it failed its check on films. For about 55 bulk oxide glasses at room temperature, it gave a median 0.8 of the measured value, and 0.65 to 1.1 for eight in ten. About a quarter of those were measured as diffusivities, which we multiplied by our own heat capacities. For 19 oxide and nitride films the median was 0.8 too, but that range was 0.5 to 1.6, and it predicted the changes between one laboratory's films no better than assuming none. In–Zn and In–Ga–Zn oxides read 0.45 to 0.75, and no oxide of Hf or Zr could be checked. Other temperatures are nearly unchecked, and the cold values can be much lower still, as Si₃N₄'s was at 100 K.", "at_300_k_w_per_m_k": 0.579, "along_x_y_and_z_at_300_k_w_per_m_k": [0.606, 0.565, 0.565], "by_temperature_w_per_m_k": {"100 K": 0.328, "150 K": 0.428, "200 K": 0.497, "250 K": 0.545, "300 K": 0.579, "400 K": 0.619, "500 K": 0.64, "600 K": 0.653}}, "dielectric_response": {"method": "Perturbation theory in r²SCAN+rVV10 by our DFT code, on a shifted 2×2×2 mesh, with the ions' part from the harmonic modes at Γ. One soft mode can dominate that part in a cell.", "known_error": "These weren't themselves checked against measurements. In 356 oxide cells both constants were a median 2% above those of a method in VASP, whose static constant erred by about 25% against measured oxides. That one was 1.6 to 1.8 times too high for five of nine films with much La or Zr, and only 0.4 to 0.6 of the four highest measured constants, those of Nb₂O₅, SrTa₂O₆, LaLuO₃ and a bismuth borate.", "electronic_dielectric_constant": 3.73, "static_dielectric_constant": 16.1, "mean_born_charges_e": {"Ba": 2.74, "O": -2.39, "Zr": 4.52}}, "run_times": ["r²SCAN+rVV10 relaxation, perturbation theory with a field and Allen–Feldman sums in our DFT code (100 atoms): 645 s on 16 vCPUs (AMD EPYC)."]}